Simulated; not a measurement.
{"formula": "Bi4O3(BO3)2", "space_group": "P2_1/c", "property": "formation and cohesive energy", "units": {"formation energy": "eV per atom", "cohesive energy": "eV per atom"}, "notes": ["The measured volume is a single paper's, mostly at room temperature, and other papers' can differ from it by 1 or 2%.", "These energies are for 0 K, without zero-point motion, and without spin–orbit coupling unless their method names it.", "The starting structure is a measured one from the Crystallography Open Database, with 60 atoms in the primitive cell.", "A method without structure_from relaxed the crystal itself. Its time sums all of its runs on this crystal, with any search of magnetic orders. A method with structure_from starts from that ground state, whose runs its time leaves out, and so does one with relaxed_again_from, which then relaxes the crystal by its own method. Runs on elements and free atoms, which many crystals share, are mostly left out too. Machines differ, so like runs' times can differ severalfold. K-points are counted before symmetry."], "calculated": {"the local density approximation": [{"method": "LDA", "program": "dft", "notes": ["Its PAW files were made for PBE, and in tests two programs' LDA formation energies typically differed by 0.01 eV per atom, and by 0.02 in oxides."], "values": {"formation energy": -1.927}, "volume_above_measured_percent": -4.0, "vCPU_hours": 0.86, "longest_run": "LDA single point with band energies (60 atoms, 12 k-points, bands at 58 k-points): 76 s on 16 vCPUs (Intel Xeon)"}], "GGAs": [{"method": "BLYP", "program": "dft", "values": {"formation energy": -1.684}, "volume_above_measured_percent": 9.6, "vCPU_hours": 0.68, "longest_run": "BLYP single point (60 atoms, 54 k-points): 38 s on 16 vCPUs (AMD EPYC)"}, {"method": "PBE", "program": "dft", "values": {"formation energy": -1.641}, "volume_above_measured_percent": 4.4, "vCPU_hours": 0.59, "longest_run": "PBE single point with band energies (60 atoms, 12 k-points, bands at 51 k-points): 37 s on 16 vCPUs (Intel Xeon)"}, {"method": "PBEsol", "program": "dft", "values": {"formation energy": -1.706}, "volume_above_measured_percent": -0.7, "vCPU_hours": 0.7, "longest_run": "PBEsol single point with band energies (60 atoms, 12 k-points, bands at 10 k-points): 40 s on 16 vCPUs (Intel Xeon)"}, {"method": "revPBE", "program": "dft", "values": {"formation energy": -1.51}, "volume_above_measured_percent": 9.1, "vCPU_hours": 0.77, "longest_run": "revPBE relaxation (60 atoms, 12 k-points, 12 steps): 66 s on 16 vCPUs (Intel Xeon)"}, {"method": "RPBE", "program": "dft", "caution": "Some of these results are doubtful; see the notes after them.", "values": {"formation energy": -1.505}, "volume_above_measured_percent": 14.6, "vCPU_hours": 0.74, "longest_run": "RPBE relaxation (60 atoms, 12 k-points, 15 steps): 45 s on 16 vCPUs (Intel Xeon)", "notes_on_the_results": {"notes": ["Its relaxation moved far from the starting structure, so its bonding may differ from the real crystal's."]}}], "GGAs with dispersion forces": [{"method": "PBE+D3", "program": "dft", "values": {"formation energy": -1.707}, "volume_above_measured_percent": 1.0, "vCPU_hours": 0.56, "longest_run": "PBE+D3 single point (60 atoms, 54 k-points): 35 s on 16 vCPUs (AMD EPYC)"}, {"method": "revPBE+D3", "program": "dft", "values": {"formation energy": -1.64}, "volume_above_measured_percent": 1.0, "vCPU_hours": 0.74, "longest_run": "revPBE+D3 single point (60 atoms, 54 k-points): 49 s on 16 vCPUs (Intel Xeon)"}], "meta-GGAs": [{"method": "r²SCAN", "program": "dft", "values": {"formation energy": -1.764, "cohesive energy": 4.9}, "volume_above_measured_percent": 0.8, "vCPU_hours": 0.96, "longest_run": "r²SCAN single point with band energies (60 atoms, 12 k-points, bands at 58 k-points): 76 s on 16 vCPUs (Intel Xeon)"}, {"method": "r²SCAN+D3", "program": "dft", "values": {"formation energy": -1.798}, "volume_above_measured_percent": -0.7, "vCPU_hours": 0.73, "longest_run": "r²SCAN+D3 single point (60 atoms, 54 k-points): 64 s on 16 vCPUs (Intel Xeon)"}, {"method": "r²SCAN+D4", "program": "dft", "values": {"formation energy": -1.809}, "volume_above_measured_percent": -0.5, "vCPU_hours": 0.73, "longest_run": "r²SCAN+D4 single point with band energies (60 atoms, 12 k-points, bands at 58 k-points): 49 s on 16 vCPUs (AMD EPYC)"}, {"method": "r²SCAN+rVV10", "program": "dft", "values": {"formation energy": -1.821, "cohesive energy": 5.05}, "volume_above_measured_percent": -1.1, "vCPU_hours": 0.92, "longest_run": "r²SCAN+rVV10 relaxation (60 atoms, 12 k-points, 9 steps): 69 s on 16 vCPUs (Intel Xeon)"}, {"method": "r²SCAN+rVV10, corrected for spin–orbit coupling", "program": "dft", "structure_from": "r²SCAN+rVV10", "spin_orbit_shift_from": {"formation energy": "r²SCAN+rVV10+SOC"}, "values": {"formation energy": -1.694}, "vCPU_hours": 0.56, "longest_run": "r²SCAN+rVV10+SOC single point with band energies (60 atoms, 12 k-points, bands at 12 k-points): 2.1 min on 16 vCPUs (Intel Xeon)"}, {"method": "r²SCAN, corrected for spin–orbit coupling", "program": "dft", "structure_from": "r²SCAN", "spin_orbit_shift_from": {"formation energy": "r²SCAN+SOC"}, "values": {"formation energy": -1.635}, "vCPU_hours": 0.32, "longest_run": "r²SCAN+SOC single point with band energies (60 atoms, 12 k-points, bands at 10 k-points): 72 s on 16 vCPUs (AMD EPYC)"}], "hybrid functionals": [{"method": "B3LYP", "program": "dft", "values": {"formation energy": -1.706}, "volume_above_measured_percent": 6.4, "vCPU_hours": 1.9, "longest_run": "B3LYP relaxation (60 atoms, 4 k-points, 9 steps): 2.2 min on 16 vCPUs (AMD EPYC)"}, {"method": "HSE06", "program": "dft", "values": {"formation energy": -1.615}, "volume_above_measured_percent": 1.8, "vCPU_hours": 3.0, "longest_run": "HSE06 relaxation (60 atoms, 4 k-points, 10 steps): 5.1 min on 16 vCPUs (Intel Xeon)"}, {"method": "HSE06+D3", "program": "dft", "values": {"formation energy": -1.67}, "volume_above_measured_percent": -2.5, "vCPU_hours": 2.3, "longest_run": "HSE06+D3 relaxation (60 atoms, 4 k-points, 10 steps): 2.8 min on 16 vCPUs (Intel Xeon)"}, {"method": "HSEsol", "program": "dft", "values": {"formation energy": -1.677}, "volume_above_measured_percent": -2.1, "vCPU_hours": 9.8, "longest_run": "HSEsol relaxation (60 atoms, 4 k-points, 14 steps): 27 min on 16 vCPUs (AMD EPYC)"}, {"method": "PBE0", "program": "dft", "values": {"formation energy": -1.628}, "volume_above_measured_percent": 1.6, "vCPU_hours": 2.6, "longest_run": "PBE0 relaxation (60 atoms, 4 k-points, 10 steps): 4.0 min on 16 vCPUs (AMD EPYC)"}, {"method": "r²SCAN0", "program": "dft", "values": {"formation energy": -1.706}, "volume_above_measured_percent": -0.4, "vCPU_hours": 2.3, "longest_run": "r²SCAN0 relaxation (60 atoms, 4 k-points, 10 steps): 3.3 min on 16 vCPUs (AMD EPYC)"}, {"method": "r²SCANh", "program": "dft", "values": {"formation energy": -1.74}, "volume_above_measured_percent": 0.2, "vCPU_hours": 1.8, "longest_run": "r²SCANh relaxation (60 atoms, 4 k-points, 9 steps): 2.0 min on 16 vCPUs (AMD EPYC)"}, {"method": "HSE06, corrected for spin–orbit coupling", "program": "dft", "structure_from": "HSE06", "spin_orbit_shift_from": {"formation energy": "r²SCAN+SOC"}, "values": {"formation energy": -1.487}, "vCPU_hours": 2.8, "longest_run": "HSE06+SOC single point (60 atoms, 8 k-points): 4.6 min on 32 vCPUs (AMD EPYC)"}]}}